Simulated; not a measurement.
{"formula": "W2Co21B6", "space_group": "Fm-3m", "property": "magnetic ground state among collinear orders", "method": {"name": "r²SCAN", "program": "dft", "known_error": "On metals of V to Ni other than oxides and halides in our tests, it told rightly whether a magnet has a net moment or is an antiferromagnet in 82 of 96, made strong magnets' net moments 14% too large on average, and gave moments to 13 of 22 that have no magnetic order. Its competing phases and elements may have used one too. Put on one zero, their energies agreed within 0.13 meV per atom in nine of ten, but about one magnetic run in fifty ended in another state."}, "notes": ["The moments are spins alone, and a site's is that within a sphere whose radius is about 0.4 of its atom's shortest bond.", "A label such as Co1 counts that element's sites, in the structure's order.", "The values with spin–orbit coupling rest on a further run, with no atom moved and the spins started along c. All the others leave it out.", "Moments that are too large can reverse the polarisation's sign, as they do in iron.", "r²SCAN puts the magnetic metals Cr, Fe and Co too low in energy beside many of their compounds, so one that has been made can seem unstable, most of all where that element is among its competing phases.", "In our tests r²SCAN made most magnetic metals' net moments too large, a few by over half. A weak moment can be several times too large, and even a large one may not be real."], "caution": "Some of these results are doubtful; see the notes after them.", "values": {"magnetic_order": "ferromagnetic", "kind_of_order_is_decided_in_this_method": true, "net_moment_μB_per_formula_unit": 24.61, "magnetisation_T": 1.02, "site_moments_μB": {"W": -0.13, "Co1": 2.12, "Co2": 0.67, "Co3": 1.61, "B": -0.07}, "spin_polarisation_at_fermi_level_percent": -43, "with_spin_orbit": {"sizes_of_spin_moments_μB": {"Co": {"from": 0.64, "to": 2.11}}, "net_spin_moment_μB_per_formula_unit": 24.38}, "without_it_on_the_same_k_points": {"sizes_of_spin_moments_μB": {"Co": {"from": 0.65, "to": 2.11}}, "net_spin_moment_μB_per_formula_unit": 24.45}, "list_of_orders": [{"order": "parallel spins", "energy_meV_per_magnetic_atom": 0}, {"order": "spins opposed in none of the Co3–Co3 pairs at 2.32 Å, none of the Co2–Co2 pairs at 2.45 Å, all of the Co1–Co3 pairs at 2.52 Å and all of the Co1–Co2 pairs at 4.34 Å", "energy_meV_per_magnetic_atom": 19.1}, {"order": "spins opposed in none of the Co3–Co3 pairs at 2.32 Å, half of the Co2–Co2 pairs at 2.45 Å, half of the Co1–Co3 pairs at 2.52 Å and 1/4 of the Co1–Co2 pairs at 4.34 Å", "energy_meV_per_magnetic_atom": 67}]}, "structure": {"cell": {"a": 10.405}, "sites": [["W", "8c", 0.25, 0.25, 0.25], ["Co", "4a", 0, 0, 0], ["Co", "32f", 0.3822, 0.3822, 0.3822], ["Co", "48h", 0, 0.1713, 0.1713], ["B", "24e", 0.275, 0, 0]], "relaxed_in": "r²SCAN", "starting_structure": "a measured one from the Crystallography Open Database"}, "ground_state": {"method": "r²SCAN", "program": "dft", "energy_above_hull_meV_per_atom": 23}, "notes_on_the_results": {"notes": ["By their coarse meshes of k-points, the list's energies can be several meV off.", "The polarisation is averaged over about 0.1 eV, and is negative since it favours the minority spin.", "This is the lowest state found from 11 collinear starts. The list's distances and energies, per Co, are from rougher runs with fewer k-points, on the structure relaxed from parallel spins. With the two compared states relaxed and with the full k-points, the best other state lies 18.9 meV per Co higher. The list leaves out further states, from +70 up."]}}